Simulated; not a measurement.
{"formula": "MoTe2", "space_group": "R3m", "property": "self-trapping of a carrier as a small polaron", "of": {"carrier": "electron"}, "method": {"name": "r²SCAN+rVV10 supercell at one k-point, searched from several distortions in PBEsol, with the carrier's self-interaction avoided by taking its energy from an orbital of the distorted, neutral cell and its forces from a run with a twentieth of it", "program": "VASP 6.6.1, with our DFT code for the permittivities", "known_error": "In 34 cases in oxides and halides, of which only three were free holes, it agreed with measurement on whether a carrier traps itself."}, "notes": ["A starting distortion around a single atom was calculated for Mo, and for no other element.", "The values leave out spin–orbit coupling.", "The remaining notes are on the crystal's structure and ground state.", "Without spin–orbit coupling, a narrow gap in r²SCAN+rVV10 of a compound of Sb, Te, Hg or Tl can be too wide as well as too narrow."], "structure": {"cell": {"a": 3.546, "c": 21.336}, "sites": [["Mo", "3a", 0, 0, 0], ["Te", "3a", 0, 0, 0.2494], ["Te", "3a", 0, 0, 0.4174]], "relaxed_in": "r²SCAN+rVV10", "starting_structure": "a calculated one from the Alexandria database"}, "values": {"trapping_energy_eV": 0.0}, "ground_state": {"method": "r²SCAN+rVV10", "program": "our DFT code", "energy_above_hull_meV_per_atom": 0, "magnetic_order": "none"}, "notes_on_the_results": {"notes": ["The supercell has 48 atoms, and its images lie 10.8 Å apart. In that cell, at one mean-value k-point, away from Γ, VASP relaxed two starting distortions with PBEsol, in which none bound the electron, and then the likeliest of them with r²SCAN+rVV10. In r²SCAN+rVV10, at that k-point, the undistorted cell's lowest empty orbital is 79% on Mo and 21% on Te, counting only what lies within spheres about the atoms, which would miss much of it if it is s-like.", "No self-trapped electron was found. From the likeliest starting structure it spread too far to count as localised in both functionals, even when the forces that it exerts on the atoms were artificially increased. So the trapping energy is given as 0. A large polaron, wider than the cell, isn't ruled out."]}, "run_times": {"this_property": ["Our DFT code, r²SCAN single point, 2 runs (3 atoms): 6 s (196 k-points) and 7 s (578 k-points) on 4 vCPUs (AMD EPYC).", "Our DFT code, r²SCAN single point with band energies, 2 runs (3 atoms, 196 k-points): 7 s (bands at 95 k-points) and 7 s (bands at 25 k-points) on 4 vCPUs (AMD EPYC).", "Our DFT code, r²SCAN DFPT Γ-point phonons, permittivity and Born charges with their ground state (3 atoms, 338 k-points, further k-points of its own for the field's response): 42 s on 4 vCPUs (AMD EPYC)."]}}